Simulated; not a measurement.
{"formula": "KSc(SeO3)2", "space_group": "Pnma", "property": "band gap", "method": {"name": "HSE06, without phonons or spin–orbit coupling, but for the values that name the coupling", "program": "dft", "known_error": "In our tests on crystals other than halides to which it gave 4 to 6 eV, HSE06 missed 14 measured band gaps by 0.4 eV on average, nearly always too narrow, and 28 edges of absorption by as much, either way."}, "notes": ["Coordinates of k are in the reciprocal axes of the conventional cell."], "values": {"band_gap_eV": 5.37, "gap_type": "indirect", "valence_top_at": "Γ", "conduction_bottom_at": "zone-boundary point k = (0, 0, 0.5)", "least_direct_gap_eV": 5.45, "least_direct_gap_at": "Γ", "band_gap_with_spin_orbit_eV": 5.37}, "measured": ["Measured: optical gap 5.4 eV (298 K, UV-vis diffuse reflectance)."], "structure": {"cell": {"a": 13.2, "b": 5.569, "c": 8.31}, "sites": [["K", "4c", 0.1261, 0.25, 0.0077], ["Sc", "4c", 0.3989, 0.25, 0.1993], ["Se", "4c", 0.2043, 0.25, 0.4917], ["Se", "4c", 0.4357, 0.25, 0.7886], ["O", "4c", 0.3278, 0.25, 0.4301], ["O", "4c", 0.4739, 0.25, 0.9821], ["O", "8d", -0.0016, 0.5142, 0.2104], ["O", "8d", 0.2062, 0.0122, 0.6201]], "relaxed_in": "r²SCAN", "starting_structure": "a calculated one from the Materials Cloud three-dimensional crystals database, as copied in the data set Massive Atomic Diversity"}, "ground_state": {"method": "r²SCAN", "program": "dft", "energy_above_hull_meV_per_atom": 0, "band_gap_eV": 4.3, "magnetic_order": "none"}, "notes_on_the_results": {"notes": ["Spin–orbit coupling doesn't change the gap in r²SCAN on this structure, and so is taken not to change HSE06's."]}, "run_times": {"this_property": ["HSE06 single point with band energies (40 atoms, 18 k-points, bands at 7 k-points): 44 s on 32 vCPUs (AMD EPYC).", "r²SCAN+SOC single point with band energies (40 atoms, 16 k-points, with a search for the band edges over many further k-points): 39 s on 16 vCPUs (AMD EPYC).", "Together these used 34 vCPU-minutes.", "Of these, the runs added for a study of the band edges with spin–orbit coupling (methods run: r²SCAN+SOC) used 10 vCPU-minutes.", "A calculation may also rest on runs that weren't added for it."]}}